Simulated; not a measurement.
{"series": "RuCl* + H* → Ru* + HCl*, on the clean faces of conductors", "what_changes": "the face", "about": "These values are gathered from the members' own records, and the series may have further members that aren't given here. A pair of members is compared in the methods that have both. The methods disagree on it if two put it in opposite orders, each by more than any stated margin, and it's otherwise too close to tell if one is within that margin. Signs are counted likewise. A percentage is null where the mean size is within the margin. Agreement between methods doesn't show that they're right.", "quantities": [{"quantity": "the reaction's energy, in eV", "methods_and_checks": ["Plane-wave PAW DFT. rev-vdW-DF2 made the structures and vibrations, from starts that learned potentials proposed, and r²SCAN+rVV10, optB88-vdW and RPBE are single points on those structures. optB88-vdW is close kin to rev-vdW-DF2, so their agreement shows little, and RPBE has no dispersion, so it binds large fragments too weakly. A star marks what is adsorbed. Each fragment is alone in its cell on a clean face, where a film that grows is crowded and rough. Energies are electronic, with no zero-point energy unless they say so. Against 9 binding energies of H, O and small molecules on Ru, Rh and Ir, derived from measurements, the mean absolute error was 0.33 eV (29% of the mean size) in rev-vdW-DF2, 0.49 (43%) in r²SCAN+rVV10, 0.33 (29%) in optB88-vdW and 0.29 (25%) in RPBE. In rev-vdW-DF2, all of them were too strong. RPBE's error is mostly that of NH₃ and two alkanes, which it binds too weakly or not at all. In rev-vdW-DF2, 7 differences between them of over 0.2 eV (0.61 on average) were 25% off, and 100% had the right sign. So rev-vdW-DF2 missed our pass mark (0.2 eV and 25%, with differences under 50% off and 85% right in sign). Trends between faces are barely tested. No measured case had a halogen, a precursor or a large ligand, or was on Mo or a compound. In all 26 whole reactions that were checked against tabulated enthalpies (of metal halides, carbonyls and RuO₄), all four methods put the way from the gaseous precursor to the film too far uphill, by a mean 1.6 to 1.9 eV a molecule (47% to 57% of the mean size). Their spread doesn't show this error, and how it's shared among the steps is unknown."], "members": [{"member": "CsCl-type RuSi(110)", "rev-vdW-DF2": 1.55, "r²SCAN+rVV10": 1.44, "optB88-vdW": 1.55, "RPBE": 1.54}, {"member": "Ru(0001)", "rev-vdW-DF2": 1.87, "r²SCAN+rVV10": 2.01, "optB88-vdW": 1.85, "RPBE": 2.0}, {"member": "RuAl(100)", "rev-vdW-DF2": 1.89, "r²SCAN+rVV10": 1.86, "optB88-vdW": 1.98, "RPBE": 1.88}, {"member": "RuAl(110)", "rev-vdW-DF2": 1.92, "r²SCAN+rVV10": 2.07, "optB88-vdW": 1.9, "RPBE": 1.99}]}, {"quantity": "the barrier, as the rise from the reactants to the highest of them, the top and the products, in eV"}]}